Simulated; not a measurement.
{"formula": "Y2Co2GeC", "space_group": "Immm", "property": "Bader charges", "method": {"name": "r²SCAN, with Bader's analysis of the density", "program": "our DFT code", "known_error": "In our tests on over 100 crystals, our DFT code's and VASP's mean charges of an element differed by 0.01 e in the median, and by about 0.3 e at most, in perchlorates, where our DFT code's match a calculation with all the electrons."}, "notes": ["A Bader charge is not an oxidation state: in a salt it's usually smaller, and in an alloy it also counts how the atoms share the space.", "Our own script averages the atoms' charges, and gives any maximum of the density on a bond between two like atoms of a non-metal or metalloid to those atoms.", "Electrons between the atoms, as in an electride, count as an atom's unless the density has a maximum there.", "The remaining notes are on the crystal's structure and ground state.", "r²SCAN puts the magnetic metals Cr, Fe and Co too low in energy beside many of their compounds, so one that has been made can seem unstable, most of all where that element is among its competing phases.", "r²SCAN can give a metal moments that are too large, or that the real one lacks, and can choose the wrong order."], "structure": {"cell": {"a": 3.862, "b": 6.139, "c": 8.567}, "sites": [["Y", "4i", 0, 0, 0.3079], ["Co", "4g", 0, 0.2125, 0], ["Ge", "2b", 0, 0.5, 0.5], ["C", "2d", 0.5, 0, 0.5]], "relaxed_in": "r²SCAN", "starting_structure": "a calculated one, made by putting other elements into a structure from the Materials Project or the Crystallography Open Database and relaxing it with the learned potential PET-OMat"}, "values": {"mean_charges_e": {"Y": 1.72, "Co": -0.55, "Ge": -0.73, "C": -1.61}, "mean_basin_volumes_Å3": {"Y": 15.9, "Co": 17.0, "Ge": 22.0, "C": 13.9}}, "ground_state": {"method": "r²SCAN", "program": "our DFT code", "energy_above_hull_meV_per_atom": 57, "magnetic_order": "antiferromagnetic"}, "run_times": {"this_property": ["Our DFT code, r²SCAN single point with Bader charges (12 atoms, 504 k-points, spin-polarised): 84 s on 16 vCPUs (AMD EPYC)."]}}